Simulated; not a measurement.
{"formula": "NbFeIrAl", "space_group": "F-43m", "property": "magnetic ground state among collinear orders", "method": {"name": "r²SCAN", "program": "dft", "known_error": "On metals of V to Ni other than oxides and halides in our tests, it told rightly whether a magnet has a net moment or is an antiferromagnet in 82 of 96, made strong magnets' net moments 14% too large on average, and gave moments to 13 of 22 that have no magnetic order. Its competing phases and elements may have used any of our builds. Put on one zero, their energies agreed within 0.13 meV per atom in nine of ten, but about one magnetic run in fifty ended in another state."}, "notes": ["The moments are spins alone, and a site's is that within a sphere whose radius is about 0.4 of its atom's shortest bond.", "The values with spin–orbit coupling rest on a further run, with no atom moved and the spins started along c. All the others leave it out.", "r²SCAN puts the magnetic metals Cr, Fe and Co too low in energy beside many of their compounds, so one that has been made can seem unstable, most of all where that element is among its competing phases.", "Plain r²SCAN's moments in the antiferromagnetic metals that we tested were about right where the measured ones are large, but 1 to 2 μB too high where those are about 2 μB or less. Plain r²SCAN also gives moments, small or large, to many metals that have no magnetic order."], "caution": "Some of these results are doubtful; see the notes after them.", "values": {"magnetic_order": "antiferromagnetic", "kind_of_order_is_decided_in_this_method": true, "net_moment_μB_per_formula_unit": 0.0, "site_moments_μB": {"Fe": [2.12, -2.12], "Ir": [0.11, -0.11]}, "with_spin_orbit": {"sizes_of_spin_moments_μB": {"Fe": 2.12}}, "without_it_on_the_same_k_points": {"sizes_of_spin_moments_μB": {"Fe": 2.12}}, "list_of_orders": [{"order": "the ground state's order (spins opposed in 2/3 of the Fe–Fe pairs at 4.32 Å and none at 6.11 Å)", "energy_meV_per_magnetic_atom": -150}, {"order": "spins opposed in 2/3 of the Fe–Fe pairs at 4.32 Å and 1/3 at 6.11 Å", "energy_meV_per_magnetic_atom": -101}, {"order": "parallel spins (1.4 μB on Fe)", "energy_meV_per_magnetic_atom": 0}, {"order": "spins opposed in half of the Fe–Fe pairs at 4.32 Å and all at 6.11 Å", "energy_meV_per_magnetic_atom": 70}]}, "structure": {"cell": {"a": 6.127}, "sites": [["Nb", "4a", 0, 0, 0], ["Fe", "4c", 0.25, 0.25, 0.25], ["Ir", "4d", 0.75, 0.75, 0.75], ["Al", "4b", 0.5, 0.5, 0.5]], "relaxed_in": "r²SCAN", "starting_structure": "a calculated one from the Open Quantum Materials Database"}, "ground_state": {"method": "r²SCAN", "program": "dft", "energy_above_hull_meV_per_atom": 18}, "notes_on_the_results": {"notes": ["By their coarse meshes of k-points, the list's energies can be several meV off.", "Spins are opposed in 2/3 of the Fe–Fe pairs at 4.33 Å and in none at 6.13 Å. The spins form alternating (100) layers, 3.1 Å apart.", "This is the lowest state found from nine collinear starts. The list's distances and energies, per Fe, are from rougher runs with fewer k-points, on the structure relaxed from parallel spins. With the two compared states relaxed and with the full k-points, this state lies 152 meV per Fe below parallel spins. The list leaves out the state without moments, which lies at +513.", "In its magnetic order, a distortion strains the crystal by up to 0.8%, which is averaged out in the structure that is given."]}}